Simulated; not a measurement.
{"formula": "Y2PdPt3Si4", "space_group": "P-4m2", "property": "orbital make-up of the electronic states", "method": {"name": "r²SCAN, with Löwdin's projections of the states", "program": "our DFT code", "known_error": "In our tests on 61 crystals, our DFT code and VASP agreed within 0.05 eV on a centre and 1 point on a share nine times in ten, but another choice of orbitals often changes a share by 10 to 60% of itself, and typically moves a centre by 0.1 eV, or by 0.3 for an early metal's d and 0.7 for a metal's p."}, "notes": ["Our DFT code projects the states on free atoms' orbitals, made orthogonal by Löwdin's method, and our own script averages over energy, so counts and shares are approximate.", "A shell's centre is the mean energy of the middle 80% of its filled states, over all its element's atoms, and its marks are the means around their 10% and 90% points. Its count includes its share of the bonds, so a formally empty shell has one too.", "Energies are from the Fermi level, and states are counted down to −12 eV, or −17 for Y 4d and Si 3p. A shell may have gaps between its marks, so its centre is a mean and needn't be a level. Weight in a distant band can pull a mark far out, and the centre too.", "Densities of states are of both spins, and are converged to about 5%, except beside narrow peaks and in dips. Those at the Fermi level are averaged over about 0.1 eV, so beside a steep edge they take in its tail.", "The rest of the states lies in shells that aren't named, such as most elements' outer s, or in no orbital, as between the atoms. Most metals' empty p shells aren't projected on, so their neighbours' counts and shares take in part of that weight.", "The d shell of Y is wide enough to take in part of the neighbours' states, so its weight in the filled states and at the Fermi level can be too high.", "These states are calculated without spin–orbit coupling, which would split Pt 5d."], "structure": {"cell": {"a": 4.168, "c": 9.862}, "sites": [["Y", "2g", 0, 0.5, 0.2526], ["Pd", "1a", 0, 0, 0], ["Pt", "1b", 0.5, 0.5, 0], ["Pt", "2g", 0, 0.5, 0.6244], ["Si", "1c", 0.5, 0.5, 0.5], ["Si", "1d", 0, 0, 0.5], ["Si", "2g", 0, 0.5, 0.8669]], "relaxed_in": "r²SCAN", "starting_structure": "a calculated one from the Alexandria database"}, "values": {"filled_shells": {"Y 4d": {"electrons_per_atom": 2.1, "centre_eV": -2.86, "lower_mark_eV": -8.2, "upper_mark_eV": -0.4}, "Pd 4d": {"electrons_per_atom": 9.3, "centre_eV": -4.01, "lower_mark_eV": -6.0, "upper_mark_eV": -2.1}, "Pt 5d": {"electrons_per_atom": 8.9, "centre_eV": -4.69, "lower_mark_eV": -6.8, "upper_mark_eV": -2.4}, "Si 3p": {"electrons_per_atom": 2.9, "centre_eV": -4.21, "lower_mark_eV": -7.5, "upper_mark_eV": -0.8}}, "states_at_the_fermi_level_per_eV_per_atom": 0.43, "mean_states_per_eV_per_atom_in_ranges_from_the_fermi_level": {"−1.5 to 0 eV": 0.46, "−0.3 to 0 eV": 0.42, "0 to 0.3 eV": 0.4, "0 to 1.5 eV": 0.31}, "shares_at_the_fermi_level_percent": {"Si 3p": 31, "Y 4d": 30, "Pt 5d": 19, "Pd 4d": 9, "the rest": 12}, "states_at_the_fermi_level_per_eV_per_atom_of_its_element": {"Y 4d": 0.65, "Pd 4d": 0.37, "Pt 5d": 0.27, "Si 3p": 0.34}}, "ground_state": {"method": "r²SCAN", "program": "our DFT code", "energy_above_hull_meV_per_atom": 0, "magnetic_order": "none"}, "notes_on_the_results": {"notes": ["Within 1.5 eV of the Fermi level the density of states, per eV and atom and averaged over about 0.1 eV, is highest (0.49) at −0.90 eV. Within 1.5 eV of the Fermi level it is lowest (0.25) at +1.45 eV."]}, "run_times": {"this_property": ["Our DFT code, r²SCAN single point with density of states (10 atoms, 324 k-points, 1,792-point k-mesh for the density of states): 24 s on 16 vCPUs (AMD EPYC)."]}}